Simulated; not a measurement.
{"formula": "CrVO4", "space_group": "C2/m", "property": "Bader charges", "method": {"name": "r²SCAN+U (U = 1 eV on Cr and 1 eV on V), with Bader's analysis of the density", "program": "our DFT code", "known_error": "In our tests on over 100 crystals, our DFT code's and VASP's mean charges of an element differed by 0.01 e in the median, and by about 0.3 e at most, in perchlorates, where our DFT code's match a calculation with all the electrons."}, "notes": ["Sites are numbered by element in the order of the structure's list, and are given only where an element's atoms differ by 0.05 e or more.", "A Bader charge is not an oxidation state: in a salt it's usually smaller, and in an alloy it also counts how the atoms share the space.", "Our own script averages the atoms' charges, and gives any maximum of the density on a bond between two like atoms of a non-metal or metalloid to those atoms.", "The remaining notes are on the crystal's structure and ground state.", "A crystal with this formula and space group has been made, but this one began from another, predicted structure, and needn't have the same arrangement of atoms.", "In our tests on oxides, the gap in r²SCAN with a U missed measured ones by 0.5 eV on average, and was about as often too wide as too narrow.", "r²SCAN+U can choose the wrong magnetic order, or give one to a crystal that really has none."], "values": {"mean_charges_e": {"Cr": 1.94, "V": 2.34, "O": -1.07}, "charges_of_unlike_sites_e": {"O1": -1.03, "O2": -0.93, "O3": -1.2, "O4": -1.12}, "mean_basin_volumes_Å3": {"Cr": 7.5, "V": 6.7, "O": 13.2}}, "structure": {"cell": {"a": 11.87, "b": 3.737, "c": 6.426, "beta": 107.59}, "sites": [["Cr", "4i", 0.2058, 0, 0.313], ["V", "4i", 0.1014, 0, 0.7297], ["O", "4i", 0.0488, 0, 0.3473], ["O", "4i", 0.1442, 0, 0.9982], ["O", "4i", 0.2568, 0, 0.643], ["O", "4i", 0.3705, 0, 0.3085]], "relaxed_in": "r²SCAN+U (U = 1 eV on Cr and 1 eV on V)", "starting_structure": "a calculated one from the Open Quantum Materials Database"}, "ground_state": {"method": "r²SCAN+U", "program": "our DFT code", "energy_above_hull_meV_per_atom": 31, "magnetic_order": "ferromagnetic"}, "notes_on_the_results": {"notes": ["The remaining notes are on the crystal's structure and ground state.", "The crystal lies 31 meV per atom above another structure of this formula, a measured one (COD 1537316) in space group Cmcm."]}, "run_times": {"this_property": ["Our DFT code, r²SCAN+U single point with Bader charges (12 atoms, 288 k-points, spin-polarised): 20 s on 16 vCPUs (AMD EPYC)."]}}